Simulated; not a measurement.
{"formula": "Sc5Cu", "space_group": "C2/m", "property": "plasma frequency and Fermi velocity", "method": {"name": "r²SCAN", "program": "The DFT code and BoltzTraP2 26.3.1", "known_error": "In our tests on 28 metals, its plasma frequencies missed the measured ones by 13% in the median and were mostly too high, most of all in the magnets Fe and FeSn, at 1.7 and 2.6 times the measured."}, "notes": ["BoltzTraP2 interpolated the bands from 1171 irreducible k-points. The sums over the Fermi surface are at 300 K, without spin–orbit coupling. The plasma frequency is Drude's, unscreened. All electrons are taken to have one mean free path λ, which isn't calculated. Correlations that make electrons heavier are left out.", "These are the figures of the magnetic order that is given, and can change much with that order.", "The remaining notes are on the crystal's structure and ground state.", "r²SCAN can give a metal moments that are too large, or that the real one lacks, and can choose the wrong order."], "structure": {"cell": {"a": 11.122, "b": 3.338, "c": 7.865, "beta": 113.08}, "sites": [["Sc", "2a", 0, 0, 0], ["Sc", "4i", 0.3288, 0, 0.2049], ["Sc", "4i", 0.3625, 0, 0.6331], ["Cu", "2c", 0, 0, 0.5]], "relaxed_in": "r²SCAN", "starting_structure": "a calculated one from the Alexandria database"}, "values": {"plasma_frequency_eV": 2.35, "rms_fermi_velocity_1e5_m_per_s": 2.21, "resistivity_times_mean_free_path_1e-16_ohm_m2": 21.2, "lowest_plasma_frequency_eV": 2.0, "highest_plasma_frequency_eV": 2.79, "resistivity_times_mean_free_path_along_best_axis_1e-16_ohm_m2": 15.7, "resistivity_times_mean_free_path_along_worst_axis_1e-16_ohm_m2": 27.3, "spin_polarisation_of_current_percent": -9}, "ground_state": {"method": "r²SCAN", "program": "dft", "energy_above_hull_meV_per_atom": 75, "magnetic_order": "ferromagnetic"}, "notes_on_the_results": {"notes": ["The plasma frequency is 2.79 eV along b, 2.18 at 9° from the normal to the bc plane and 2.00 at 9° from c, with a root mean square of 2.35.", "The resistivity times λ is 15.7 × 10⁻¹⁶ Ω m² along b, 24.1 at 9° from the normal to the bc plane and 27.3 at 9° from c, with a harmonic mean of 21.2.", "The mean plasma frequency is 1.58 eV for the majority spin and 1.73 eV for the minority spin, which add in squares. In these sums the two spins have 0.51 and 0.45 states per eV and atom, with root-mean-square velocities of 2.05 and 2.38 × 10⁵ m/s. With one relaxation time, the current's spin polarisation is 9%, in favour of the minority spin."]}, "run_times": {"this_property": ["r²SCAN single point with band energies, 6 runs (6 atoms, 900 k-points, spin-polarised): from 27 s (bands at 168 k-points) to 41 s (bands at 586 k-points) on 16 vCPUs (AMD EPYC), summing to 3.7 min.", "BoltzTraP2, band interpolation and Boltzmann transport, 3 runs (6 atoms, 12 bands): from 8 s (168 irreducible k-points) to 13 s (1,171 irreducible k-points) on 4 vCPUs (AMD EPYC), summing to 30 s.", "Together these used 61 vCPU-minutes."]}}